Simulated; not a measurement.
{"formula": "ZrPd5As", "space_group": "P4/mmm", "property": "Bader charges", "method": {"name": "r²SCAN, with Bader's analysis of the density", "program": "our DFT code", "known_error": "In our tests on over 100 crystals, our DFT code's and VASP's mean charges of an element differed by 0.01 e in the median, and by about 0.3 e at most, in perchlorates, where our DFT code's match a calculation with all the electrons."}, "notes": ["Sites are numbered by element in the order of the structure's list, and are given only where an element's atoms differ by 0.05 e or more.", "A Bader charge is not an oxidation state: in a salt it's usually smaller, and in an alloy it also counts how the atoms share the space.", "Our own script averages the atoms' charges, and gives any maximum of the density on a bond between two like atoms of a non-metal or metalloid to those atoms.", "Electrons between the atoms, as in an electride, count as an atom's unless the density has a maximum there."], "structure": {"cell": {"a": 4.03, "c": 7.048}, "sites": [["Zr", "1a", 0, 0, 0], ["Pd", "1c", 0.5, 0.5, 0], ["Pd", "4i", 0, 0.5, 0.2822], ["As", "1d", 0.5, 0.5, 0.5]], "relaxed_in": "r²SCAN", "starting_structure": "a calculated one from the Alexandria database"}, "values": {"mean_charges_e": {"Zr": 1.84, "Pd": -0.38, "As": 0.06}, "charges_of_unlike_sites_e": {"Pd1": -0.56, "Pd2": -0.34}, "mean_basin_volumes_Å3": {"Zr": 12.5, "Pd": 17.3, "As": 15.2}}, "ground_state": {"method": "r²SCAN", "program": "our DFT code", "energy_above_hull_meV_per_atom": 0, "magnetic_order": "none"}, "run_times": {"this_property": ["Our DFT code, r²SCAN single point with Bader charges (7 atoms, 720 k-points): 19 s on 4 vCPUs (AMD EPYC)."]}}